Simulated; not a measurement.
{"formula": "LiCuAu2", "space_group": "P4/mmm", "property": "Mössbauer parameters", "of": {"nucleus": "197Au"}, "method": {"name": "r²SCAN", "program": "dft", "known_error": "Those of linear gold(I) were 11 to 38% too small, and those of square-planar gold(III) up to 1.9 mm/s off, most of all where the measured one is near zero."}, "notes": ["Spin–orbit coupling is left out, which can move the gradients at and beside Au. In our tests it moved some heavy elements' by next to nothing, and Bi's in Bi₂Se₃ by over half.", "The line was fitted to shifts from −1.47 to +2.45 mm/s, so one outside that range may be further off."], "structure": {"cell": {"a": 4.108, "c": 3.439}, "sites": [["Li", "1a", 0, 0, 0], ["Cu", "1c", 0.5, 0.5, 0], ["Au", "2e", 0, 0.5, 0.5]], "relaxed_in": "r²SCAN", "starting_structure": "a calculated one from the Alexandria database"}, "values": {"sites": {"Au": {"isomer_shift_mm_per_s": null, "quadrupole_splitting_mm_per_s": -1.49, "Vzz_1e21_V_per_m2": -14.0, "asymmetry": 0.16, "Vzz_axis": "at right angles to c"}}}, "ground_state": {"method": "r²SCAN", "program": "dft", "energy_above_hull_meV_per_atom": 0, "magnetic_order": "none"}, "notes_on_the_results": {"notes": ["The parameters are for atoms at rest. Velocities are for the γ ray of 77.3 keV. The splitting has the sign of eQVzz, for the ground level's tabulated quadrupole moment Q of +547 mb (Stone, IAEA, INDC(NDS)-0833, 2021).", "At Au the isomer shift comes out as +2.72 mm/s.", "By Löwdin's projections in the DFT code, Au's d orbitals hold 9.79 electrons, and dxy + dx²−y² − (dxz + dyz)/2 − dz² is +0.03, with z along the axis of Vzz. These counts move charge from anions to cations, so they compare only between sites with like neighbours, and to about 0.03 electron. A positive imbalance makes Vzz more positive, but uneven p orbitals, which aren't counted, often outweigh it.", "The isomer shift is against a source in Pt, from the density at the nucleus by a straight line that is fitted to the measured shifts of 12 sites. It misses those by nearly a fifth of their range, so the shift isn't given as a value."]}, "run_times": {"this_property": ["r²SCAN single point with electric field gradients (4 atoms, 16,606 k-points): 53 s on 4 vCPUs (Intel Xeon).", "r²SCAN single point with electric field gradients on a coarser k-mesh as a check (4 atoms, 6,400 k-points): 39 s on 4 vCPUs (Intel Xeon).", "r²SCAN single point (4 atoms, 3,718 k-points): 25 s on 4 vCPUs (Intel Xeon).", "Together these used 7.8 vCPU-minutes."]}}